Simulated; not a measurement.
{"formula": "BaYAuTe2Se", "space_group": "Cmcm", "property": "Mössbauer parameters", "of": {"nucleus": "197Au"}, "method": {"name": "r²SCAN+rVV10", "program": "dft", "known_error": "Those of linear gold(I) were 11 to 38% too small, and those of square-planar gold(III) up to 1.9 mm/s off, most of all where the measured one is near zero."}, "notes": ["Spin–orbit coupling is left out, which can move the gradients at and beside Au and Te. In our tests it moved some heavy elements' by next to nothing, and Bi's in Bi₂Se₃ by over half.", "The remaining notes are on the crystal's structure and ground state.", "Without spin–orbit coupling, a narrow gap in r²SCAN+rVV10 of a compound of Sb, Te, Hg or Tl can be too wide as well as too narrow.", "With spin–orbit coupling a gap in r²SCAN+rVV10 is usually too narrow, so it needn't be nearer the real one than the gap without."], "structure": {"cell": {"a": 4.404, "b": 14.758, "c": 10.931}, "sites": [["Ba", "4c", 0, 0.2613, 0.25], ["Y", "4a", 0, 0, 0], ["Au", "4c", 0, 0.5304, 0.25], ["Te", "8f", 0, 0.3569, 0.5513], ["Se", "4c", 0, 0.9268, 0.25]], "relaxed_in": "r²SCAN+rVV10", "starting_structure": "a calculated one from the Open Quantum Materials Database"}, "values": {"sites": {"Au": {"isomer_shift_mm_per_s": null, "quadrupole_splitting_mm_per_s": -0.57, "Vzz_1e21_V_per_m2": -5.19, "asymmetry": 0.48, "Vzz_axis": "along c"}}}, "ground_state": {"method": "r²SCAN+rVV10", "program": "dft", "energy_above_hull_meV_per_atom": 39, "magnetic_order": "none"}, "notes_on_the_results": {"notes": ["The parameters are for atoms at rest. Velocities are for the γ ray of 77.3 keV. The splitting has the sign of eQVzz, for the ground level's tabulated quadrupole moment Q of +547 mb (Stone, IAEA, INDC(NDS)-0833, 2021).", "At Au the isomer shift comes out as −1.13 mm/s.", "By Löwdin's projections in the DFT code, Au's d orbitals hold 9.76 electrons, and dxy + dx²−y² − (dxz + dyz)/2 − dz² is +0.02, with z along the axis of Vzz. These counts move charge from anions to cations, so they compare only between sites with like neighbours, and to about 0.03 electron. A positive imbalance makes Vzz more positive, but uneven p orbitals, which aren't counted, often outweigh it.", "The isomer shift is against a source in Pt, from the density at the nucleus by a straight line that is fitted to the measured shifts of 12 sites. It misses those by nearly a fifth of their range, so the shift isn't given as a value."]}, "run_times": {"this_property": ["r²SCAN+rVV10 single point with electric field gradients (12 atoms, 120 k-points): 14 s on 4 vCPUs (Intel Xeon).", "r²SCAN+rVV10 single point (12 atoms, 120 k-points): 40 s on 4 vCPUs (AMD EPYC).", "Together these used 3.6 vCPU-minutes."]}}